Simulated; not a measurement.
{"formula": "Mg4PtZn3", "space_group": "P4/mmm", "property": "orbital make-up of the electronic states", "method": {"name": "r²SCAN, with Löwdin's projections of the states", "program": "our DFT code", "known_error": "In our tests on 61 crystals, our DFT code and VASP agreed within 0.05 eV on a centre and 1 point on a share nine times in ten, but another choice of orbitals often changes a share by 10 to 60% of itself, and typically moves a centre by 0.1 eV, or by 0.3 for an early metal's d and 0.7 for a metal's p."}, "notes": ["Our DFT code projects the states on free atoms' orbitals, made orthogonal by Löwdin's method, and our own script averages over energy, so counts and shares are approximate.", "A shell's centre is the mean energy of the middle 80% of its filled states, over all its element's atoms, and its marks are the means around their 10% and 90% points. Its count includes its share of the bonds, so a formally empty shell has one too.", "In our tests against measurement (in arXiv:1505.05245 and arXiv:2007.11150), r²SCAN put the d states of Zn and Cd 1.6 to 3.2 eV too high.", "Energies are from the Fermi level, and states are counted down to −12 eV, or −17 for Zn 3d. A shell may have gaps between its marks, so its centre is a mean and needn't be a level. Weight in a distant band can pull a mark far out, and the centre too.", "Densities of states are of both spins, and are converged to about 5%, except beside narrow peaks and in dips. Those at the Fermi level are averaged over about 0.1 eV, so beside a steep edge they take in its tail.", "These states are calculated without spin–orbit coupling, which would split Pt 5d."], "caution": "Some of these results are doubtful; see the notes after them.", "structure": {"cell": {"a": 3.233, "c": 12.891}, "sites": [["Mg", "2g", 0, 0, 0.1142], ["Mg", "2g", 0, 0, 0.3705], ["Pt", "1c", 0.5, 0.5, 0], ["Zn", "1d", 0.5, 0.5, 0.5], ["Zn", "2h", 0.5, 0.5, 0.2404]], "relaxed_in": "r²SCAN", "starting_structure": "a guess, made by putting other elements into a known structure and scaling its cell"}, "values": {"filled_shells": {"Pt 5d": {"electrons_per_atom": 9.5, "centre_eV": -3.46, "lower_mark_eV": -4.8, "upper_mark_eV": -2.1}, "Zn 3d": {"electrons_per_atom": 10.0, "centre_eV": -7.68, "lower_mark_eV": -7.9, "upper_mark_eV": -7.5}}, "states_at_the_fermi_level_per_eV_per_atom": 0.31, "mean_states_per_eV_per_atom_in_ranges_from_the_fermi_level": {"−1.5 to 0 eV": 0.31, "−0.3 to 0 eV": 0.3, "0 to 0.3 eV": 0.29, "0 to 1.5 eV": 0.28}, "shares_at_the_fermi_level_percent": {"Pt 5d": 9, "Zn 3d": 1, "the rest": 90}, "states_at_the_fermi_level_per_eV_per_atom_of_its_element": {"Pt 5d": 0.22, "Zn 3d": 0.004}}, "ground_state": {"method": "r²SCAN", "program": "our DFT code", "energy_above_hull_meV_per_atom": 100, "magnetic_order": "none"}, "notes_on_the_results": {"notes": ["Within 1.5 eV of the Fermi level the density of states, per eV and atom and averaged over about 0.1 eV, is highest (0.33) at −1.00 eV. Within 1.5 eV of the Fermi level it is lowest (0.25) at +0.70 eV.", "The rest of the states lies in shells that aren't named, such as most elements' outer s, or in no orbital, as between the atoms. At the Fermi level it is so large that the named shells are a poor description. Most metals' empty p shells aren't projected on, so their neighbours' counts and shares take in part of that weight."]}, "run_times": {"this_property": ["Our DFT code, r²SCAN single point with density of states (8 atoms, 363 k-points, 2,000-point k-mesh for the density of states): 30 s on 4 vCPUs (AMD EPYC)."]}}